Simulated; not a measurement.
{"formula": "Ca3Ag4Ge4", "space_group": "Immm", "property": "electric field gradients and quadrupole couplings", "method": {"name": "r²SCAN", "program": "dft", "known_error": "In our tests on 74 crystals, 83 quadrupole couplings of various elements lay typically 10% from the measured ones, and within 25% four times in five, though small ones can be far off."}, "notes": ["The gradients are for atoms at rest. Vzz is the tensor's principal value of largest size. A coupling is the size of eQVzz/h, for the isotope's tabulated quadrupole moment Q (Stone, IAEA, INDC(NDS)-0833, 2021). A site's number counts its element's sites in the structure's order."], "caution": "Some of these results are doubtful; see the notes after them.", "values": {"sites": {"Ca1": {"Vzz_1e21_V_per_m2": 1.09, "asymmetry": 0.34, "Vzz_axis": "along a", "isotope": "43Ca", "quadrupole_coupling_size_MHz": 1.07, "highest_NQR_line_MHz": 0.228}, "Ca2": {"Vzz_1e21_V_per_m2": 1.2, "asymmetry": 0.8, "Vzz_axis": "along b", "isotope": "43Ca", "quadrupole_coupling_size_MHz": 1.18, "highest_NQR_line_MHz": 0.236}, "Ag": {"Vzz_1e21_V_per_m2": -3.68, "asymmetry": 0.79}, "Ge1": {"Vzz_1e21_V_per_m2": -3.13, "asymmetry": 0.69, "isotope": "73Ge", "quadrupole_coupling_size_MHz": 14.8, "highest_NQR_line_MHz": 2.37}, "Ge2": {"Vzz_1e21_V_per_m2": 4.39, "asymmetry": 0.37, "isotope": "73Ge", "quadrupole_coupling_size_MHz": 20.8, "highest_NQR_line_MHz": 3.43}}}, "structure": {"cell": {"a": 4.391, "b": 7.219, "c": 14.538}, "sites": [["Ca", "2a", 0, 0, 0], ["Ca", "4j", 0.5, 0, 0.3742], ["Ag", "8l", 0, 0.3047, 0.33], ["Ge", "4h", 0, 0.1744, 0.5], ["Ge", "4i", 0, 0, 0.2202]], "relaxed_in": "r²SCAN", "starting_structure": "a calculated one from the Alexandria database"}, "ground_state": {"method": "r²SCAN", "program": "dft", "energy_above_hull_meV_per_atom": 37, "magnetic_order": "none"}, "notes_on_the_results": {"notes": ["At Ag, Ge1 and Ge2, a coarser mesh of k-points may change the gradient by up to a quarter, or by 0.04 × 10²¹ V/m² where it is small.", "Where the asymmetry is near 1, Vzz's sign and axis say little."]}, "run_times": {"this_property": ["r²SCAN single point with electric field gradients, 2 runs (11 atoms): 9 s (432 k-points) and 18 s (960 k-points) on 16 vCPUs (AMD EPYC)."]}}